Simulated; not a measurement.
{"series": "Core levels of the products of the adsorption of the compounds MCl4 on bare Si(100), with buckled dimers (p(2×2))", "what_changes": "the central atom M", "about": "These values are gathered from the members' own records, and the series may have further members that aren't given here. A pair of members is compared in the methods that have both. The methods disagree on it if two put it in opposite orders, each by more than any stated margin, and it's otherwise too close to tell if one is within that margin. Signs are counted likewise. A percentage is null where the mean size is within the margin. Agreement between methods doesn't show that they're right.", "quantities": [{"quantity": "shift of the named atom's line from the free molecule's, in eV", "methods_and_checks": ["Plane-wave PAW DFT in VASP 6.6.1, as the difference of total energies with and without a core hole, corrected on a surface for the hole's periodic images. Each functional takes the same structure, which r²SCAN+rVV10 in our DFT code relaxed, mostly from a learned potential's proposal. Each element's binding energies are tied to one measured line, so the functionals' agreement on their size shows little, and it's their changes between members that test them. The runs have a frozen core, and on our test molecules r²SCAN's 2p shifts of Al, Si, P and S were on average 6 to 7% larger than all-electron PySCF's, by up to 0.6 eV, and some metals' were off by as large a share or more. A small shift whose initial- and final-state parts nearly cancel can be off by a larger one. A member with unlike atoms of an element gives the sort that its note names. Unless the quantity names an element, that atom can be of another element from one member to the next, as the one that binds comes first. Outside metals each face has its own zero, its vacuum level, so a change of binding energy between faces includes that of their potentials, and spectra wouldn't show it as it stands. Members can differ in their site and coverage, and their own records have the known errors."], "members": [{"member": "SiCl4", "note": "2p3/2 of Si in Cl3Si, bonded to 3 Cl, and to Si of the surface; counted from free SiCl4's Si bonded to 4 Cl; its sort is unchecked against measurements", "r²SCAN": -2.83, "HSE06": -2.83, "PBEsol": -2.82}, {"member": "GeCl4", "note": "3d5/2 of Ge in Cl2Ge, bonded to 2 Cl, and to Si of the surface; counted from free GeCl4's Ge bonded to 4 Cl; its own record has a doubt; its sort is unchecked against measurements. Its energy was slow to settle, probably as electrons drifted into a level that the hole pulls down, so every functional's value may include some or all of that transfer.", "r²SCAN": -3.72, "HSE06": -3.55, "PBEsol": -3.61}, {"member": "ZrCl4", "note": "3d5/2 of Zr in Cl2Zr, bonded to 2 Cl, and to 3 Si of the surface; counted from free ZrCl4's Zr bonded to 4 Cl; its own record has a doubt; its sort is unchecked against measurements. Its energy was slow to settle, probably as electrons drifted into a level that the hole pulls down, so every functional's value may include some or all of that transfer.", "r²SCAN": -3.65, "HSE06": -3.74, "PBEsol": -3.57}, {"member": "SnCl4", "note": "3d5/2 of Sn in Cl2Sn, bonded to 2 Cl, and to Si of the surface; counted from free SnCl4's Sn bonded to 4 Cl; its own record has a doubt; its sort is unchecked against measurements. Its energy was slow to settle, probably as electrons drifted into a level that the hole pulls down, so every functional's value may include some or all of that transfer.", "r²SCAN": -3.19, "HSE06": -3.08, "PBEsol": -3.19}, {"member": "HfCl4", "note": "4f7/2 of Hf in Cl2Hf, bonded to 2 Cl, and to 3 Si of the surface; counted from free HfCl4's Hf bonded to 4 Cl; its own record has a doubt; its sort is unchecked against measurements. Its energy was slow to settle, probably as electrons drifted into a level that the hole pulls down, so every functional's value may include some or all of that transfer.", "r²SCAN": -3.25, "HSE06": -3.28, "PBEsol": -3.18}], "agreement": {"margin": 0.1, "all methods": {"on_each_member's_sign": {"agree": 5, "disagree": 0}, "on_each_pair's_order": {"agree": 8, "disagree": 0, "too_close_to_tell": 2}}, "HSE06 against r²SCAN": {"on_each_member's_sign": {"agree": 5, "disagree": 0}, "on_each_pair's_order": {"agree": 8, "disagree": 0, "too_close_to_tell": 2}, "mean_difference": 0.032, "mean_absolute_difference_as_percent_of_the_mean_size": 2.4, "mean_absolute_difference_in_changes_between_members_as_percent_of_their_mean_size": 29.5}, "PBEsol against r²SCAN": {"on_each_member's_sign": {"agree": 5, "disagree": 0}, "on_each_pair's_order": {"agree": 8, "disagree": 0, "too_close_to_tell": 2}, "mean_difference": 0.054, "mean_absolute_difference_as_percent_of_the_mean_size": 1.6, "mean_absolute_difference_in_changes_between_members_as_percent_of_their_mean_size": 12.9}}}, {"quantity": "Cl 2p3/2 binding energy from the clean face's vacuum level, in eV", "methods_and_checks": ["Plane-wave PAW DFT in VASP 6.6.1, as the difference of total energies with and without a core hole, corrected on a surface for the hole's periodic images. Each functional takes the same structure, which r²SCAN+rVV10 in our DFT code relaxed, mostly from a learned potential's proposal. Each element's binding energies are tied to one measured line, so the functionals' agreement on their size shows little, and it's their changes between members that test them. The runs have a frozen core, and on our test molecules r²SCAN's 2p shifts of Al, Si, P and S were on average 6 to 7% larger than all-electron PySCF's, by up to 0.6 eV, and some metals' were off by as large a share or more. A small shift whose initial- and final-state parts nearly cancel can be off by a larger one. A member with unlike atoms of an element gives the sort that its note names. Unless the quantity names an element, that atom can be of another element from one member to the next, as the one that binds comes first. Outside metals each face has its own zero, its vacuum level, so a change of binding energy between faces includes that of their potentials, and spectra wouldn't show it as it stands. Members can differ in their site and coverage, and their own records have the known errors."], "members": [{"member": "SiCl4", "note": "2p3/2 of Cl, bonded to Si of the surface; its sort is unchecked against measurements", "r²SCAN": 203.99, "HSE06": 203.93, "PBEsol": 203.93}, {"member": "GeCl4", "note": "2p3/2 of Cl, bonded to Si of the surface; its sort is unchecked against measurements", "r²SCAN": 204.2, "HSE06": 204.15, "PBEsol": 204.12}, {"member": "ZrCl4", "note": "2p3/2 of Cl, bonded to Si of the surface; its sort is unchecked against measurements", "r²SCAN": 203.91, "HSE06": 203.84, "PBEsol": 203.85}, {"member": "SnCl4", "note": "2p3/2 of Cl in Cl2Sn, bonded to Sn, and to Si of the surface; its own record has a doubt; its sort is unchecked against measurements", "r²SCAN": 204.27, "HSE06": 204.2, "PBEsol": 204.18}, {"member": "HfCl4", "note": "2p3/2 of Cl, bonded to Si of the surface; its sort is unchecked against measurements", "r²SCAN": 203.92, "HSE06": 203.85, "PBEsol": 203.86}], "agreement": {"margin": 0.1, "all methods": {"on_each_member's_sign": {"agree": 5, "disagree": 0}, "on_each_pair's_order": {"agree": 6, "disagree": 0, "too_close_to_tell": 4}}, "HSE06 against r²SCAN": {"on_each_member's_sign": {"agree": 5, "disagree": 0}, "on_each_pair's_order": {"agree": 6, "disagree": 0, "too_close_to_tell": 4}, "mean_difference": -0.064, "mean_absolute_difference_as_percent_of_the_mean_size": 0.0, "mean_absolute_difference_in_changes_between_members_as_percent_of_their_mean_size": 5.0}, "PBEsol against r²SCAN": {"on_each_member's_sign": {"agree": 5, "disagree": 0}, "on_each_pair's_order": {"agree": 6, "disagree": 0, "too_close_to_tell": 4}, "mean_difference": -0.07, "mean_absolute_difference_as_percent_of_the_mean_size": 0.0, "mean_absolute_difference_in_changes_between_members_as_percent_of_their_mean_size": 8.0}}}, {"quantity": "shift from the substrate's own line, of a surface atom that the species has changed, in eV", "methods_and_checks": ["Plane-wave PAW DFT in VASP 6.6.1, as the difference of total energies with and without a core hole, corrected on a surface for the hole's periodic images. Each functional takes the same structure, which r²SCAN+rVV10 in our DFT code relaxed, mostly from a learned potential's proposal. Each element's binding energies are tied to one measured line, so the functionals' agreement on their size shows little, and it's their changes between members that test them. The runs have a frozen core, and on our test molecules r²SCAN's 2p shifts of Al, Si, P and S were on average 6 to 7% larger than all-electron PySCF's, by up to 0.6 eV, and some metals' were off by as large a share or more. A small shift whose initial- and final-state parts nearly cancel can be off by a larger one. A member with unlike atoms of an element gives the sort that its note names. Unless the quantity names an element, that atom can be of another element from one member to the next, as the one that binds comes first. Outside metals each face has its own zero, its vacuum level, so a change of binding energy between faces includes that of their potentials, and spectra wouldn't show it as it stands. Members can differ in their site and coverage, and their own records have the known errors."], "members": [{"member": "SiCl4", "note": "2p3/2 of surface Si bonded to 3 Si, and to Cl of the species; its sort is unchecked against measurements", "r²SCAN": 0.87, "HSE06": 0.88, "PBEsol": 0.78}, {"member": "GeCl4", "note": "2p3/2 of surface Si bonded to 3 Si, and to Cl of the species; its sort is unchecked against measurements", "r²SCAN": 0.77, "HSE06": 0.84, "PBEsol": 0.7}, {"member": "ZrCl4", "note": "2p3/2 of surface Si bonded to 3 Si, and to Cl of the species; its sort is unchecked against measurements", "r²SCAN": 0.84, "HSE06": 0.85, "PBEsol": 0.76}, {"member": "SnCl4", "note": "2p3/2 of surface Si bonded to 3 Si, and to Cl of the species; its own record has a doubt; its sort is unchecked against measurements", "r²SCAN": 0.88, "HSE06": 0.91, "PBEsol": 0.79}, {"member": "HfCl4", "note": "2p3/2 of surface Si bonded to 3 Si, and to Cl of the species; its sort is unchecked against measurements", "r²SCAN": 0.84, "HSE06": 0.85, "PBEsol": 0.75}], "agreement": {"margin": 0.1, "all methods": {"on_each_member's_sign": {"agree": 5, "disagree": 0}, "on_each_pair's_order": {"agree": 0, "disagree": 0, "too_close_to_tell": 10}}, "HSE06 against r²SCAN": {"on_each_member's_sign": {"agree": 5, "disagree": 0}, "on_each_pair's_order": {"agree": 0, "disagree": 0, "too_close_to_tell": 10}, "mean_difference": 0.026, "mean_absolute_difference_as_percent_of_the_mean_size": 3.1, "mean_absolute_difference_in_changes_between_members_as_percent_of_their_mean_size": null}, "PBEsol against r²SCAN": {"on_each_member's_sign": {"agree": 5, "disagree": 0}, "on_each_pair's_order": {"agree": 0, "disagree": 0, "too_close_to_tell": 10}, "mean_difference": -0.084, "mean_absolute_difference_as_percent_of_the_mean_size": 10.0, "mean_absolute_difference_in_changes_between_members_as_percent_of_their_mean_size": null}}}]}